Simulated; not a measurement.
{"formula": "SnSe", "space_group": "Cmcm", "property": "Raman spectrum", "method": {"name": "harmonic modes at Γ, from force constants by displacements in r²SCAN+rVV10, and Born charges and Raman tensors by perturbation theory in r²SCAN, with Placzek's formula for a powder's areas at 532 nm and 300 K, off resonance", "program": "The DFT code, with our own scripts for the modes, their symmetries and their areas", "known_error": "In our tests on 40 insulators, half of 110 measured Raman lines were met within 1.4%, and nine in ten within 7%; none of those crystals had an imaginary mode at Γ."}, "notes": ["Strongest means of largest area. Widths aren't calculated, and a narrow line may stand taller.", "A mode whose frequency is imaginary or zero has no Raman strength.", "A negative frequency is an imaginary one.", "The values leave out spin–orbit coupling.", "The remaining notes are on the crystal's structure and ground state.", "A real form can lie above another if it is made at high pressure or temperature. DFT can also misrank two forms, as r²SCAN puts rutile above anatase, and hcp Co above bcc."], "caution": "Some of these results are doubtful; see the notes after them.", "values": {"lines_allowed_by_symmetry": 6, "strongest_line_cm-1": null, "strongest_line_percent_of_area": null, "strongest_line_efficiency_1e-9_per_cm_per_sr": null, "total_efficiency_1e-9_per_cm_per_sr": null, "lines": [{"frequency_cm-1": -19, "symmetry": "B1g", "area_percent_of_strongest": null, "kinetic_energy_and_motion": "Sn 100%"}, {"frequency_cm-1": 29, "symmetry": "B3g", "area_percent_of_strongest": null, "kinetic_energy_and_motion": "Sn 100%"}, {"frequency_cm-1": 72, "symmetry": "Ag", "area_percent_of_strongest": null, "kinetic_energy_and_motion": "Sn 64%, Se 36%"}, {"frequency_cm-1": 104, "symmetry": "B1g", "area_percent_of_strongest": null, "kinetic_energy_and_motion": "Se 100%"}, {"frequency_cm-1": 104, "symmetry": "B3g", "area_percent_of_strongest": null, "kinetic_energy_and_motion": "Se 100%"}, {"frequency_cm-1": 170, "symmetry": "Ag", "area_percent_of_strongest": null, "kinetic_energy_and_motion": "Se 64%, Sn 36%"}], "optical_modes_by_where_symmetry_allows_them": {"Raman": "2Ag + 2B1g + 2B3g", "infrared": "B1u + B2u + B3u"}, "mean_electronic_permittivity": 21.94}, "measured": ["Measured on SnSe (Pnma): electronic permittivity 18 (single crystal, along b, 295 K, far-infrared reflectance)."], "structure": {"cell": {"a": 4.249, "b": 11.787, "c": 4.224}, "sites": [["Sn", "4c", 0, 0.1252, 0.25], ["Se", "4c", 0, 0.3547, 0.25]], "relaxed_in": "r²SCAN+rVV10", "starting_structure": "a calculated one from the Materials Project"}, "ground_state": {"method": "r²SCAN+rVV10", "program": "dft", "energy_above_hull_meV_per_atom": 20, "magnetic_order": "none"}, "notes_on_the_results": {"notes": ["In r²SCAN+rVV10 the crystal has almost no gap, so any laser would be in resonance.", "In r²SCAN+rVV10 the least direct gap is only 0.57 eV, under our limit of 0.7 eV, below which a response of third order depends strongly on the gap, and may not be converged. So the lines' areas are unsettled, and nothing that rests on them counts as a value.", "Its lines under 50 cm⁻¹ aren't counted among the strongest, in the shares or in the efficiencies. They lie close to the laser's own line, and their areas go nearly as the inverse square of an unsure frequency. As calculated, and in percent of the strongest line above 50 cm⁻¹, the area is 23 at 29 cm⁻¹.", "By the unsettled areas, the line of largest area above 50 cm⁻¹, at 170 cm⁻¹ and of symmetry Ag, has an efficiency of 170364 × 10⁻⁹ per cm and steradian, and 60% of the area of all the lines above 50 cm⁻¹. Together, they have 285496 × 10⁻⁹ per cm and steradian.", "The line at 72 cm⁻¹ is 66% as strong as the strongest, so the calculation's error could make them change places.", "In the vibration at 170 cm⁻¹, with the largest move of an atom taken as 0.1 Å, the first-order changes of length include 0.00 to +0.16 Å for Sn–Se (2.70 to 3.01 Å long, and changing most at 2.70).", "With a least direct gap of only 0.57 eV in r²SCAN+rVV10, the Raman strengths are rough, and in our test a gap of 1.2 eV gave ZnO the wrong strongest line. They grow fast as a gap narrows, so any error in the gap shows in them, and a laser of 2.33 eV that is near the real gap, or above it, gives other strengths, by resonance.", "An imaginary frequency means that in r²SCAN+rVV10 the crystal would distort along that vibration. Moving the atoms along the vibration at 66i cm⁻¹ would lower the space group to Cmc2_1.", "An imaginary mode, B1u at 66i cm⁻¹, isn't Raman-active, and so isn't among the lines.", "Its harmonic spectrum, by frozen waves, has a mode of 64i cm⁻¹ at Γ, so the crystal may distort at 0 K, and all of this is for the undistorted structure.", "The remaining notes are on the crystal's structure and ground state.", "The crystal lies 20 meV per atom above another structure of this formula, one from the Materials Project in space group Pnma.", "In r²SCAN+rVV10, a gap as narrow as this crystal's is often half the real one, or less."]}, "run_times": {"this_property": ["r²SCAN+rVV10 finite-difference Γ-point phonons with their ground state (4 atoms, 420 k-points): 56 s on 4 vCPUs (Intel Xeon 6975P-C).", "r²SCAN DFPT permittivity and Born charges with their ground state (4 atoms, 420 k-points, 990-point k-mesh for the density and further k-points of its own for the field's response): 67 s on 16 vCPUs (AMD EPYC).", "r²SCAN DFPT Raman tensors and χ⁽²⁾ with their ground state (4 atoms, 6×6×6 k-mesh, 14×14×14 k-mesh for the density and further k-points of its own for the field's response): 23 min on 16 vCPUs (AMD EPYC).", "Together these used 6.6 vCPU-hours."]}}